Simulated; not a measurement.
{"formula": "ZnMnIrO6", "space_group": "P-31c", "property": "magnetic ground state among collinear orders", "method": {"name": "r²SCAN+U (U = 1.7 eV on Mn)", "program": "dft", "known_error": "On oxides and halides with a U in our tests, it told rightly whether a magnet has a net moment or is an antiferromagnet in 158 of 184, missed measured ordered moments by 0.3 μB on average, and gave an order to 10 of 11 that really have none. Its competing phases and elements may have used one too. Put on one zero, their energies agreed within 0.13 meV per atom in nine of ten, but about one magnetic run in fifty ended in another state."}, "notes": ["The moments are spins alone, and a site's is that within a sphere whose radius is about 0.4 of its atom's shortest bond. That holds only a third to three quarters of a 4d or 5d ion's spin."], "caution": "Some of these results are doubtful; see the notes after them.", "values": {"magnetic_order": "antiferromagnetic", "kind_of_order_is_decided_in_this_method": false, "net_moment_μB_per_formula_unit": 0.0, "site_moments_μB": {"Mn": [2.57, -2.57], "Ir": [1.0, -1.0], "O": [0.17, -0.17]}, "list_of_orders": [{"order": "the ground state's order (spins opposed in 1/3 of the Ir–Mn pairs at 2.86 Å and all at 4.42 Å)", "energy_meV_per_magnetic_atom": -51}, {"order": "spins opposed in 1/3 of the Ir–Mn pairs at 2.86 Å and half at 4.42 Å", "energy_meV_per_magnetic_atom": -49}, {"order": "spins opposed in 2/3 of the Ir–Mn pairs at 2.86 Å and all at 4.42 Å", "energy_meV_per_magnetic_atom": -48}, {"order": "spins opposed in 2/3 of the Ir–Mn pairs at 2.86 Å and half at 4.42 Å", "energy_meV_per_magnetic_atom": -48}, {"order": "spins opposed in all of the Ir–Mn pairs at 2.86 Å and none at 4.42 Å", "energy_meV_per_magnetic_atom": -23}, {"order": "Ir opposed to Mn (spins opposed in all of the Ir–Mn pairs at 2.86 Å and all at 4.42 Å)", "energy_meV_per_magnetic_atom": -17.2}, {"order": "parallel spins", "energy_meV_per_magnetic_atom": 0}]}, "structure": {"cell": {"a": 4.955, "c": 8.821}, "sites": [["Zn", "2b", 0, 0, 0], ["Mn", "2c", "1/3", "2/3", 0.25], ["Ir", "2d", "2/3", "1/3", 0.25], ["O", "12i", 0.0053, 0.3554, 0.1331]], "relaxed_in": "r²SCAN+U (U = 1.7 eV on Mn)", "starting_structure": "a calculated one from the Alexandria database"}, "ground_state": {"method": "r²SCAN+U", "program": "dft", "energy_above_hull_meV_per_atom": 63}, "notes_on_the_results": {"notes": ["By their coarse meshes of k-points, the list's energies can be several meV off.", "The magnetic order is undecided, since the states that were compared may fill their orbitals differently. The values are for the one that ends lowest. Spins are opposed in 1/3 of the Ir–Mn pairs at 2.86 Å. The spins form (102) layers 1.0 to 2.1 Å apart, two up and two down.", "This is the lowest state found from 20 collinear starts. The list's distances and energies, per Mn or Ir atom, are from rougher runs with fewer k-points, on the structure relaxed from parallel spins. With the two compared states relaxed and with the full k-points, this state lies 53 meV per Mn or Ir atom below parallel spins. The list leaves out further states, from −47 up. In the list, the state at −17.2 is a metal.", "This order drops a symmetry axis through the Mn and Ir ions, whose partly filled d level can then take a filling of its orbitals that parallel spins may have missed. So its difference from parallel spins may not be a coupling of the spins, and the order is in doubt.", "Its bands and formation energy have no values with spin–orbit coupling, since the run with it ended with other moments than the run without, which may or may not be the coupling's doing.", "The sizes of their spin moments in μB with the coupling, and in brackets without it, are: Mn 2.59 (2.57), Ir 0.04 (1.00), O 0.06 (0.17).", "The crystal has moments on Ir, which has no U, and in our tests on such compounds the gap in r²SCAN+U was typically a third of HSE06's.", "The ground state leaves out spin–orbit coupling, which is strong on Ir, and can change or remove the moments, and with them the order and any gap."]}}